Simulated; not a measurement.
{"material": "amorphous SiO₂/largely crystalline HfO₂ with an oxide layer of 50% Ge and 50% Ti", "family": "dipole layers between amorphous silica and largely crystalline hafnia", "design": {"dopant": "Ge", "codopant": "Ti", "share": 50}, "added_cations_1e14_per_cm2": {"Ge": 3.63, "Ti": 3.63}, "method": "Learned potentials made this structure. NEP89 quenched the two films, and PET-MAD relaxed them, and then, with every mass set to 25 u, melted the middle of the stack at 5000 K, held it at 3200 K for 4.5 ps, cooled it to 1400 K in 9 ps and then to 100 K, and relaxed it. r²SCAN at 500 eV (PAW, Γ point, dipole correction) then relaxed it for up to 12 steps, towards 0.12 eV/Å. Atoms tagged 0 stayed where the potentials put them, and those tagged 2 moved as one body. The undoped stacks' and crystalline oxides' values were calculated beforehand in the DFT code, with the same PAW files. A threshold shift is the vacuum step of a blank, which is the same stack with a layer of HfO₂, less this stack's.", "check_against_measurements": "This method missed its check: for six elements, differences between mean shifts were 0.32 V off, where 0.25 was allowed and predicting no change gives 0.44. That supports a large change's direction, and not its size. The other quantities are unchecked. No measured shift was compared for Ge. Measured with Ti alone, in other stacks: about +0.25 V for 1 nm of its oxide (Maeng et al., Applied Physics Letters 96, 082905, 2010).", "limits": "There is no silicon channel, gate metal or fixed charge, and the layer was put at the interface by hand. The potentials have no explicit long-range electrostatics. PET-MAD's energies favour large dipoles more than r²SCAN's do, so it probably exaggerates differences between layers. The slab's free faces can set its gap. The melt's height is fixed by an assumed volume for each oxide, which the added thickness mostly repeats.", "note": "This is one small glass. Its step scatters from glass to glass by 0.6 to 1.2 V, depending on the layer, so only the mean of many is a prediction. A state's shares are as the DFT code divides it among the atoms, and another division would give other shares.", "zero_of_the_shifts": "The blank only adds HfO₂ to HfO₂, which should shift nothing, yet its vacuum step lies 0.26 ± 0.05 V from that of the stack with no layer, for an unknown cause. So the zero of these shifts is unsure by about that much, and those from the blank were mostly more negative than the measured ones. This layer's mean shift is negative from the blank and positive from the stack with no layer, so the calculation doesn't show which way it moves a threshold.", "threshold_shift_of_all_cells_V": {"mean": -0.12, "standard_error": 0.07, "cells": 124, "mean_from_the_stack_with_no_layer": 0.134}, "r2SCAN": {"vacuum_step_hafnia_less_silica_eV": -2.596, "slab_gap_eV": 2.773, "highest_filled_state_shares": {"O": 0.95, "Si": 0.03, "Hf": 0.0, "Ti": 0.01, "Ge": 0.0}, "lowest_empty_state_shares": {"O": 0.19, "Si": 0.0, "Hf": 0.04, "Ti": 0.76, "Ge": 0.0}, "threshold_shift_V": 1.231, "largest_force_left_eV_per_angstrom": 0.088, "dopants": {"Ge": {"effective_coordination_number": 3.97, "oxygen_bond_angstrom": 1.765, "share_of_its_oxygens_on_Si": 0.33, "share_of_its_oxygens_on_Hf": 0.53}, "Ti": {"effective_coordination_number": 4.55, "oxygen_bond_angstrom": 1.896, "share_of_its_oxygens_on_Si": 0.22, "share_of_its_oxygens_on_Hf": 0.78}}, "Si_O_Si_bridges": 42, "oxygens_on_one_Si": 12, "O_O_bonds": 0}, "structure_from_the_learned_potentials": {"cell_angstrom": [10.5, 10.5, 29.0], "elements": "O O O O O Si Si O Si Si Si Si O O O O O O Si O O O Si O Si Si O Si Si O O O O O O Si O O O O Si O O O O Si Si Si O O O Si Si Si O O O O O O O Si O O O Si O O Si Si O O Hf O O O Hf Hf O O O O Hf O O Hf O O Hf O Hf O O O Hf O O O O O Hf Hf O O O O O O O Hf O O O O O O O Hf Hf Hf Hf O O O O O Hf O O Hf Hf O O Hf Hf O O Hf Hf O Hf Hf O O O O O O Ti O O O O O Ti O Ti Ge Ti O O Ge O Ge O Ge O O", "tags": "000111011101001011000011101100111010001100010100101011000010011110001111122112112121112111222211122221122222211211121122211122222212112112111221111111111111111111111111", "positions_angstrom": [[0.65, 7.372, 8.604], [7.923, 1.244, 8.833], [8.606, 9.774, 5.82], [2.347, 9.649, 13.173], [3.107, 0.499, 10.835], [7.066, 6.536, 10.071], [7.054, 9.508, 6.263], [5.448, 6.249, 10.216], [8.021, 2.828, 9.173], [4.634, 5.892, 11.581], [3.577, 5.791, 7.195], [3.842, 9.944, 13.748], [9.646, 9.429, 8.128], [1.666, 3.479, 5.268], [9.543, 7.964, 10.512], [0.365, 2.667, 7.366], [10.083, 4.122, 12.049], [3.083, 5.618, 11.194], [6.63, 6.561, 6.998], [2.725, 1.775, 6.89], [2.504, 6.864, 6.596], [7.392, 6.573, 8.443], [1.846, 3.097, 16.819], [0.759, 1.652, 11.209], [5.316, 3.279, 10.91], [6.426, 0.661, 8.57], [5.565, 0.283, 9.887], [8.693, 5.007, 12.15], [10.016, 9.482, 6.56], [9.395, 3.806, 5.495], [9.387, 2.956, 9.959], [8.003, 5.315, 10.692], [4.846, 10.003, 12.468], [0.58, 0.2, 6.377], [5.135, 1.947, 11.79], [1.262, 1.297, 7.379], [8.175, 3.65, 7.808], [7.003, 2.709, 5.569], [6.636, 3.173, 9.972], [3.998, 3.468, 9.957], [0.353, 3.848, 6.219], [1.536, 0.612, 8.808], [5.041, 6.431, 7.287], [10.097, 7.239, 16.087], [3.737, 4.37, 6.449], [3.878, 7.116, 14.238], [5.783, 1.675, 5.878], [3.136, 2.977, 5.884], [7.674, 4.07, 13.054], [4.432, 2.27, 5.151], [7.198, 7.769, 11.1], [7.929, 3.869, 6.222], [2.811, 4.592, 9.964], [1.565, 0.466, 10.406], [6.676, 9.743, 7.836], [6.801, 7.912, 6.093], [5.627, 1.62, 7.513], [6.175, 0.134, 5.436], [4.655, 6.895, 12.831], [0.434, 5.36, 6.836], [0.163, 8.031, 6.143], [10.441, 8.629, 9.373], [0.876, 9.503, 10.419], [5.297, 4.469, 12.009], [6.502, 0.538, 15.509], [0.928, 6.899, 7.049], [2.892, 5.455, 8.626], [7.207, 5.324, 6.111], [4.671, 0.511, 11.211], [0.175, 3.149, 10.874], [1.363, 3.92, 10.102], [4.426, 6.037, 15.312], [8.722, 5.327, 19.727], [1.56, 0.066, 21.836], [10.304, 8.171, 23.846], [7.328, 3.864, 19.643], [7.904, 9.962, 14.729], [3.307, 1.483, 22.319], [1.485, 5.617, 18.886], [10.325, 1.4, 20.237], [6.808, 0.113, 23.791], [7.556, 5.2, 15.688], [10.305, 6.731, 22.323], [4.271, 10.491, 17.48], [3.206, 3.846, 20.241], [8.423, 8.888, 19.775], [5.056, 7.846, 22.032], [2.793, 9.291, 19.321], [1.509, 0.487, 19.567], [1.358, 0.068, 17.656], [5.056, 9.319, 23.421], [8.567, 5.317, 21.837], [3.306, 0.113, 23.792], [8.553, 7.843, 22.035], [5.562, 5.121, 16.549], [3.367, 1.196, 20.193], [4.985, 5.048, 18.51], [6.802, 8.172, 23.849], [5.056, 2.597, 22.029], [6.808, 5.362, 23.791], [5.056, 4.068, 23.42], [1.581, 7.568, 19.742], [10.244, 3.985, 20.093], [10.309, 5.362, 23.796], [3.306, 5.364, 23.794], [3.307, 8.173, 23.847], [8.567, 0.066, 21.837], [1.559, 5.316, 21.837], [10.308, 0.111, 23.794], [10.468, 9.143, 17.187], [1.39, 7.712, 17.747], [8.557, 2.594, 22.034], [7.152, 6.781, 20.129], [0.1, 9.261, 19.483], [6.549, 6.667, 17.453], [1.556, 7.844, 22.036], [9.34, 5.534, 17.801], [4.884, 1.527, 16.17], [3.305, 6.734, 22.321], [6.804, 6.733, 22.323], [1.557, 9.318, 23.422], [7.909, 9.664, 12.838], [0.846, 2.138, 15.948], [3.389, 2.979, 16.429], [5.061, 0.07, 21.836], [10.308, 2.922, 23.844], [8.557, 9.317, 23.421], [6.805, 2.923, 23.845], [1.559, 2.594, 22.032], [1.559, 4.068, 23.421], [8.524, 2.017, 19.511], [3.309, 2.922, 23.846], [8.971, 2.478, 17.656], [5.248, 7.181, 19.13], [6.806, 1.484, 22.321], [10.114, 6.891, 20.256], [5.987, 3.3, 15.527], [8.56, 4.068, 23.421], [5.043, 0.305, 19.453], [6.554, 1.517, 20.262], [5.143, 3.496, 19.781], [10.308, 1.481, 22.32], [5.058, 5.319, 21.835], [3.465, 6.919, 20.222], [3.861, 0.744, 14.689], [8.284, 0.127, 18.959], [8.881, 6.426, 12.881], [10.185, 8.71, 13.547], [2.974, 9.144, 17.293], [1.588, 9.112, 15.758], [2.252, 7.028, 14.098], [4.259, 8.65, 14.701], [9.463, 0.065, 16.01], [7.61, 8.136, 15.361], [8.723, 8.134, 12.123], [6.09, 9.042, 19.492], [0.517, 5.996, 17.198], [7.546, 3.696, 14.721], [8.2, 6.921, 16.502], [8.701, 8.202, 17.942], [8.701, 2.391, 14.871], [1.524, 4.073, 19.777], [5.209, 2.159, 18.308], [9.67, 1.831, 16.222], [1.298, 4.601, 16.427], [1.302, 8.55, 14.071], [4.091, 7.791, 17.584], [1.556, 2.769, 18.444]]}, "structure_after_r2SCAN": {"cell_angstrom": [10.5, 10.5, 29.0], "elements": "O O O O O Si Si O Si Si Si Si O O O O O O Si O O O Si O Si Si O Si Si O O O O O O Si O O O O Si O O O O Si Si Si O O O Si Si Si O O O O O O O Si O O O Si O O Si Si O O Hf O O O Hf Hf O O O O Hf O O Hf O O Hf O Hf O O O Hf O O O O O Hf Hf O O O O O O O Hf O O O O O O O Hf Hf Hf Hf O O O O O Hf O O Hf Hf O O Hf Hf O O Hf Hf O Hf Hf O O O O O O Ti O O O O O Ti O Ti Ge Ti O O Ge O Ge O Ge O O", "tags": "000111011101001011000011101100111010001100010100101011000010011110001111122112112121112111222211122221122222211211121122211122222212112112111221111111111111111111111111", "positions_angstrom": [[0.65, 7.372, 8.604], [7.923, 1.244, 8.833], [8.606, 9.774, 5.82], [2.397, 9.608, 13.16], [3.116, 0.464, 10.836], [7.063, 6.471, 10.047], [7.054, 9.508, 6.263], [5.459, 6.148, 10.194], [8.042, 2.822, 9.171], [4.641, 5.824, 11.56], [3.577, 5.791, 7.195], [3.902, 9.866, 13.726], [9.646, 9.429, 8.128], [1.666, 3.479, 5.268], [9.499, 7.962, 10.453], [0.365, 2.667, 7.366], [10.212, 4.158, 11.977], [3.09, 5.535, 11.192], [6.63, 6.561, 6.998], [2.725, 1.775, 6.89], [2.504, 6.864, 6.596], [7.392, 6.573, 8.443], [2.233, 3.073, 16.615], [0.769, 1.615, 11.214], [5.35, 3.242, 10.925], [6.426, 0.661, 8.57], [5.571, 0.268, 9.881], [8.799, 4.993, 12.078], [10.016, 9.482, 6.56], [9.395, 3.806, 5.495], [9.411, 2.932, 9.957], [8.067, 5.304, 10.646], [4.88, 9.936, 12.433], [0.58, 0.2, 6.377], [5.142, 1.907, 11.798], [1.262, 1.297, 7.379], [8.175, 3.65, 7.808], [7.003, 2.709, 5.569], [6.68, 3.16, 10.008], [4.059, 3.446, 9.94], [0.353, 3.848, 6.219], [1.536, 0.612, 8.808], [5.041, 6.431, 7.287], [10.32, 7.148, 15.936], [3.737, 4.37, 6.449], [3.905, 7.029, 14.183], [5.783, 1.675, 5.878], [3.136, 2.977, 5.884], [7.815, 3.985, 12.946], [4.432, 2.27, 5.151], [7.144, 7.7, 11.098], [7.929, 3.869, 6.222], [2.846, 4.539, 9.93], [1.576, 0.438, 10.399], [6.676, 9.743, 7.836], [6.801, 7.912, 6.093], [5.627, 1.62, 7.513], [6.175, 0.134, 5.436], [4.664, 6.881, 12.765], [0.434, 5.36, 6.836], [0.163, 8.031, 6.143], [10.442, 8.63, 9.352], [0.878, 9.478, 10.416], [5.324, 4.427, 12.037], [6.848, 0.489, 15.401], [0.928, 6.899, 7.049], [2.892, 5.455, 8.626], [7.207, 5.324, 6.111], [4.681, 0.475, 11.204], [0.227, 3.115, 10.83], [1.422, 3.818, 10.016], [4.515, 5.931, 15.207], [9.058, 5.135, 19.563], [1.907, -0.168, 21.694], [10.652, 7.937, 23.704], [7.667, 3.666, 19.516], [8.262, 9.898, 14.59], [3.654, 1.248, 22.177], [1.824, 5.486, 18.694], [10.678, 1.233, 20.108], [7.156, -0.121, 23.648], [7.755, 5.148, 15.541], [10.652, 6.497, 22.18], [4.586, 10.331, 17.355], [3.521, 3.662, 20.098], [8.749, 8.718, 19.676], [5.403, 7.612, 21.89], [3.094, 9.116, 19.179], [1.85, 0.286, 19.474], [1.63, -0.035, 17.575], [5.404, 9.085, 23.279], [8.915, 5.083, 21.694], [3.654, -0.121, 23.65], [8.901, 7.609, 21.892], [5.723, 4.987, 16.372], [3.723, 1.008, 20.062], [5.314, 4.874, 18.384], [7.15, 7.938, 23.707], [5.403, 2.363, 21.887], [7.155, 5.128, 23.649], [5.404, 3.834, 23.277], [1.919, 7.386, 19.586], [10.591, 3.82, 19.912], [10.657, 5.128, 23.654], [3.654, 5.13, 23.652], [3.655, 7.939, 23.704], [8.915, -0.168, 21.694], [1.906, 5.082, 21.695], [10.656, -0.123, 23.652], [10.706, 9.079, 17.135], [1.618, 7.597, 17.612], [8.904, 2.36, 21.892], [7.474, 6.573, 19.995], [0.422, 9.083, 19.416], [6.744, 6.549, 17.28], [1.903, 7.61, 21.893], [9.628, 5.397, 17.634], [5.215, 1.408, 16.066], [3.652, 6.499, 22.179], [7.151, 6.499, 22.18], [1.904, 9.084, 23.279], [7.978, 9.668, 12.714], [1.269, 2.055, 15.763], [3.812, 3.039, 16.299], [5.409, -0.164, 21.694], [10.656, 2.687, 23.701], [8.904, 9.083, 23.279], [7.152, 2.689, 23.703], [1.907, 2.36, 21.89], [1.906, 3.833, 23.279], [8.89, 1.842, 19.353], [3.656, 2.688, 23.704], [9.4, 2.376, 17.54], [5.583, 7.009, 18.979], [7.153, 1.25, 22.178], [10.45, 6.686, 20.124], [6.292, 3.189, 15.415], [8.907, 3.834, 23.278], [5.389, 0.122, 19.305], [6.927, 1.273, 20.118], [5.461, 3.336, 19.644], [10.655, 1.247, 22.177], [5.405, 5.084, 21.693], [3.797, 6.736, 20.088], [4.044, 0.642, 14.693], [8.716, -0.05, 18.781], [8.965, 6.403, 12.837], [10.196, 8.781, 13.618], [3.267, 9.01, 17.124], [1.756, 9.044, 15.696], [2.274, 6.963, 14.045], [4.279, 8.558, 14.699], [9.79, 0.032, 15.918], [7.849, 8.121, 15.295], [8.667, 8.089, 12.035], [6.446, 8.869, 19.343], [0.78, 5.907, 17.005], [7.833, 3.621, 14.621], [8.43, 6.836, 16.356], [8.977, 8.02, 17.864], [9.104, 2.428, 14.763], [1.864, 3.936, 19.562], [5.552, 1.98, 18.182], [10.086, 1.781, 16.075], [1.612, 4.544, 16.212], [1.341, 8.505, 14.043], [4.333, 7.642, 17.483], [1.924, 2.71, 18.214]]}, "run_times": ["melt and quench of 2 cells with the learned potential PET-MAD, 64 runs (168 atoms): 2,103 to 5,665 s each on 4 vCPUs (AMD EPYC, Intel Xeon).", "r²SCAN relaxation, 126 runs (168 atoms): 106 to 608 s each on 16 vCPUs (AMD EPYC, Intel Xeon).", "HSE06 single point, 4 runs (168 atoms): 455 to 755 s each on 16 vCPUs (AMD EPYC)."]}